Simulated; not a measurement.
{"formula": "Pd6AuSb2", "space_group": "C2/m", "property": "electric field gradients and quadrupole couplings", "method": {"name": "r²SCAN", "program": "our DFT code", "known_error": "These runs use's own PAW data, which differ from the ground state's."}, "notes": ["The gradients are for atoms at rest. Vzz is the tensor's principal value of largest size. A coupling is the size of eQVzz/h, for the isotope's tabulated quadrupole moment Q (Stone, IAEA, INDC(NDS)-0833, 2021). A site's number counts its element's sites in the structure's order.", "Spin–orbit coupling is left out, which can move the gradients at and beside Au and Sb. In our tests it moved some heavy elements' by next to nothing, and Bi's in Bi₂Se₃ by over half."], "caution": "Some of these results are doubtful; see the notes after them.", "structure": {"cell": {"a": 8.881, "b": 4.009, "c": 8.623, "beta": 101.58}, "sites": [["Pd", "4i", 0.0146, 0, 0.3241], ["Pd", "4i", 0.3245, 0, 0.1084], ["Pd", "4i", 0.3435, 0, 0.4454], ["Au", "2a", 0, 0, 0], ["Sb", "4i", 0.3029, 0, 0.7476]], "relaxed_in": "r²SCAN", "starting_structure": "a calculated one from the Alexandria database"}, "values": {"sites": {"Pd1": {"Vzz_1e21_V_per_m2": -5.08, "asymmetry": 0.59, "isotope": "105Pd", "quadrupole_coupling_size_MHz": 81.1, "highest_NQR_line_MHz": 23.0}, "Pd2": {"Vzz_1e21_V_per_m2": 3.95, "asymmetry": 1.0, "isotope": "105Pd", "quadrupole_coupling_size_MHz": 63.1, "highest_NQR_line_MHz": 16.7}, "Pd3": {"Vzz_1e21_V_per_m2": -3.33, "asymmetry": 0.86, "isotope": "105Pd", "quadrupole_coupling_size_MHz": 53.1, "highest_NQR_line_MHz": 14.4}, "Au": {"Vzz_1e21_V_per_m2": 9.92, "asymmetry": 0.88, "Vzz_axis": "along b", "isotope": "197Au", "quadrupole_coupling_size_MHz": 131, "highest_NQR_line_MHz": 73.6}, "Sb": {"Vzz_1e21_V_per_m2": 9.0, "asymmetry": 0.15, "isotope": "121Sb", "quadrupole_coupling_size_MHz": 118, "highest_NQR_line_MHz": 35.3}}}, "ground_state": {"method": "r²SCAN", "program": "our DFT code", "energy_above_hull_meV_per_atom": 70, "magnetic_order": "none"}, "notes_on_the_results": {"notes": ["By Löwdin's projections in our DFT code, Au's d orbitals hold 9.76 electrons, and dxy + dx²−y² − (dxz + dyz)/2 − dz² is −0.01, with z along the axis of Vzz. These counts move charge from anions to cations, so they compare only between sites with like neighbours, and to about 0.03 electron. A positive imbalance makes Vzz more positive, but uneven p orbitals, which aren't counted, often outweigh it.", "The gradient at Pd1, Pd2 and Pd3 is what is left of large parts that cancel. In our repeats of gradients over 0.3 × 10²¹ V/m² that passed our other checks, our DFT code's and VASP's sizes differed by over a quarter at 3 of 36 sites of Pd.", "The gradient at Au is less sure than the known error says. Those of linear gold(I) were 11 to 38% too small, and those of square-planar gold(III) up to 1.9 mm/s off, most of all where the measured one is near zero.", "At Pd1, Pd2, Pd3 and Sb, a coarser mesh of k-points may change the gradient by up to a quarter, or by 0.04 × 10²¹ V/m² where it is small.", "Where the asymmetry is near 1, Vzz's sign and axis say little."]}, "run_times": {"this_property": ["Our DFT code, r²SCAN single point with electric field gradients (9 atoms, 2,800 k-points): 88 s on 16 vCPUs (Intel Xeon).", "Our DFT code, r²SCAN single point with electric field gradients on a coarser k-mesh as a check (9 atoms, 1,296 k-points): 76 s on 4 vCPUs (Intel Xeon).", "Our DFT code, r²SCAN single point (9 atoms, 576 k-points): 16 s on 16 vCPUs (AMD EPYC).", "Together these used 33 vCPU-minutes."]}}